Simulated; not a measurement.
{"formula": "Pd6Pt5Cu", "space_group": "Cmmm", "property": "optical response and colour of a metal", "method": {"name": "r²SCAN", "program": "dft", "known_error": "In our tests on 21 metals, its reflectance near 633 nm missed the measured one by 4 percentage points in the median, but by 19 to 28 in copper, TiN and AuAl₂, and in an earlier test by 38 in VN."}, "notes": ["The spectrum is that of independent particles, without local fields or spin–orbit coupling. The free electrons' damping isn't calculated, but taken as 0.1 eV. The transitions between bands are smeared by 0.1 eV, and their lifetimes, which would smooth peaks and dips, are left out.", "A reflectance is a flat surface's at normal incidence, and the colour is that of its mirror reflection in daylight. They and ε are means over polarisations. The film is free-standing and has that mean ε, and the sunlight is AM1.5G. The sphere is far smaller than the wavelength, and a value for a range is a mean over photon energy.", "The lowest plasmon is taken as the first energy at which ε₁ rises through zero with an ε₂ under 2, or under 5 if that zero is sharp."], "structure": {"cell": {"a": 3.916, "b": 11.671, "c": 7.769}, "sites": [["Pd", "4k", 0, 0, 0.2569], ["Pd", "8n", 0, 0.3344, 0.2558], ["Pt", "2b", 0.5, 0, 0], ["Pt", "4i", 0, 0.165, 0], ["Pt", "4j", 0, 0.1632, 0.5], ["Cu", "2c", 0.5, 0, 0.5]], "relaxed_in": "r²SCAN", "starting_structure": "a calculated one from the Alexandria database"}, "values": {"unscreened_plasma_energy_of_free_electrons_eV": 4.84, "least_unscreened_plasma_energy_over_polarisations_eV": 4.25, "polarisation_of_plasmon_and_onset": "along a", "lowest_plasmon_eV": null, "interband_onset_eV": null, "reflectance_percent": {"450 nm": 68, "550 nm": 73, "633 nm": 77, "650 nm": 77}, "permittivity_at_633_nm": {"ε1": -21, "ε2": 20}, "interband_ε2": {"0.5 eV": 173, "0.75 eV": 83, "1 eV": 53, "1.25 eV": 40, "1.5 eV": 31, "2 eV": 19, "3 eV": 11, "5 eV": 4.4}, "plasmonic_quality_−ε1/ε2_at_633_nm": 1.1, "colour_CIELAB": {"L*": 89, "a*": 1, "b*": 4, "C*": 4}, "sunlight_absorbed_by_an_opaque_piece_percent": 22, "daylight_through_a_10_nm_film_percent": 20, "width_of_hyperbolic_range_eV": 0.0, "absorption_of_a_small_sphere_in_water_um2_per_um3": {"400 to 700 nm": 13, "700 to 1350 nm": 2.3}, "mean_interband_ε2_from_800_to_2500_nm": 66}, "ground_state": {"method": "r²SCAN", "program": "dft", "energy_above_hull_meV_per_atom": 22, "magnetic_order": "none"}, "notes_on_the_results": {"notes": ["The free electrons' plasma energy is 4.84 eV (5.2 along a, 5.0 along b and 4.2 along c). The plasmon is given for light polarised along a, where the crystal conducts best. That polarisation's ε₁ first rises through zero at 7.71 eV, but with an ε₂ of 2.7 that is too damped to count as a plasmon. With such a loss a zero counts only if its width is under a fifth of its energy, and this one's width is 7.46 eV. That polarisation has no plasmon up to 24 eV.", "For light polarised along a, the ε₂ of the transitions between bands is already over 1 at 0.3 eV, the lowest energy that is looked at, so no onset is given.", "The absorption of a small sphere of it in water has no strong, clear peak between 0.5 and 5 eV, but rises to 117 μm² per μm³ by 5 eV. The sphere's plasmon needs ε₁ near −3.5 and a small ε₂.", "From 7.62 eV to 7.70 eV, ε₁ is negative for one polarisation and positive for another. But to count as hyperbolic it has to be larger in size than ε₂ in both, and no such range is 0.05 eV wide. Within that stretch it comes nearest at 7.65 eV, where ε is −0.04 + 2.8i along a, 0.01 + 2.7i along b and 0.03 + 2.6i along c."]}, "run_times": {"this_property": ["r²SCAN single point with independent-particle optics (12 atoms, 324 k-points, 220 bands, k·p interpolation between the k-points): 3.9 min on 4 vCPUs (Intel Xeon)."]}}